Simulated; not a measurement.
{"formula": "BaSe", "space_group": "Fm-3m", "property": "a first look at the phonon spectrum and its stability", "method": {"name": "harmonic phonons in a learned potential, starting from the crystal as relaxed in r²SCAN+rVV10", "program": "the learned potential PET-MAD", "settings": {"potential": "PET-MAD"}, "run_in": "PET-MAD", "by_quantity": ["standard entropy: PET-MAD, harmonic, on a structure that the potential relaxed and DFT didn't, at 298 K", "heat capacity: PET-MAD, harmonic, at constant volume, on a structure that the potential relaxed and DFT didn't, at 298 K", "highest phonon at Γ without LO–TO splitting: PET-MAD, harmonic, on a structure that the potential relaxed and DFT didn't"], "in_general": "The potential, and not DFT, relaxes the crystal. Force constants come from moving each atom in a supercell. A potential has no electric fields or spins, so the LO–TO splitting is missing. In PET-MAD, 14 of 217 non-magnetic crystals known at room temperature have imaginary modes, and nine in ten of the stable ones' entropies lie within 8% of measured ones (CRC Handbook; Robie and Hemingway, 1995). The potential gives the forces, and no DFT is run. Our own scripts relax the crystal, and find the force constants and frequencies at the calculated wavevectors. phonopy interpolates, and the scripts sum over its modes."}, "notes": ["Harmonic phonons in the learned potential PET-MAD, which learned r²SCAN, from moving each atom in a supercell at least 22 Å across. The potential itself relaxed the crystal, to 36.54 Å³ per atom, and every value here is for that structure, which DFT didn't relax. The potential has no electric fields, so a polar insulator's LO–TO splitting is missing, and the top of its spectrum may be too low.", "Dispersion: every mode's frequency in cm⁻¹ along three lines from Γ, in the reciprocal axes of the conventional cell, up to the wave that doubles the primitive cell. A point with * is interpolated."], "values": {"has_no_imaginary_phonon_by_a_learned_potential": true, "lowest_optical_phonon_at_Γ_(negative_if_imaginary)_by_a_learned_potential_in_cm⁻¹": 109, "highest_phonon_at_Γ_without_the_LO_shift_by_a_learned_potential_in_cm⁻¹": 109, "lowest_phonon_among_the_waves_that_double_the_cell_(negative_if_imaginary)_by_a_learned_potential_in_cm⁻¹": 56, "most_imaginary_phonon_(negative_or_0_if_there_is_none)_by_a_learned_potential_in_cm⁻¹": 0, "top_of_the_phonon_spectrum_by_a_learned_potential_in_cm⁻¹": 172, "mean_phonon_frequency_by_a_learned_potential_in_cm⁻¹": 97, "ratio_of_the_lowest_phonon_gap's_upper_edge_to_its_lower_(1_if_there_is_no_gap)_by_a_learned_potential": 1, "zero-point_energy_by_a_learned_potential_in_meV_per_atom": 18.0, "vibrational_entropy_at_298_K_by_a_learned_potential_in_J/(K·mol_of_atoms)": 45.5, "harmonic_heat_capacity_at_298_K_by_a_learned_potential_in_J/(K·mol_of_atoms)": 24.5}, "structure": {"cell": {"a": 6.608}, "sites": [["Ba", "4a", 0, 0, 0], ["Se", "4b", 0.5, 0.5, 0.5]], "relaxed_in": "r²SCAN+rVV10", "starting_structure": "a measured one from the Crystallography Open Database"}, "notes_on_the_results": {"notes": ["Stability: no mode is imaginary at the wavevectors that were calculated, and the interpolation finds none between them, though it can miss a weak instability to a uniform strain.", "At Γ the optical modes are at 109 (×3) cm⁻¹. The whole spectrum's top is 172 cm⁻¹.", "On the zone's boundary, where a wave doubles the cell, the lowest mode at each point is 56 cm⁻¹ at X and 73 cm⁻¹ at L. The softest has 63% of its kinetic energy on Ba and 37% on Se, and moves the atoms mostly across the wavevector.", "The spectrum has no gap wider than 6 cm⁻¹.", "The mean frequency is 97 cm⁻¹. By element it is 86 for Ba and 107 for Se. At 298 K the root-mean-square displacement along one axis is 0.102 Å for Ba and 0.107 Å for Se.", "The zero-point energy is 18.0 meV per atom, and the vibrational free energy, with it, is −62 meV per atom at 298 K, −234 at 600 K and −523 at 1000 K. At 298 K the entropy is 45.5 and the heat capacity at constant volume 24.5 J/(K·mol of atoms), which is 98% of 3R. These leave out anharmonicity, thermal expansion and any part of the electrons or spins.", "Along (ζ, 0, 0), ζ = 0: 0 (×3), 109 (×3); ζ = 1/4*: 27 (×2), 49, 112 (×2), 147; ζ = 1/2: 42 (×2), 87, 111 (×2), 147; ζ = 3/4*: 53 (×2), 100, 111 (×2), 119; ζ = 1: 56 (×2), 90, 111 (×2), 114.", "Along (ζ, ζ, 0), ζ = 0: as above; ζ = 1/4: 34, 45, 63, 108, 111, 167; ζ = 1/2: 63, 72, 105, 106, 113, 142; ζ = 3/4: 67, 83, 89, 108, 114, 121; ζ = 1: 56 (×2), 90, 111 (×2), 114.", "Along (ζ, ζ, ζ), ζ = 0: as above; ζ = 1/8*: 28 (×2), 39, 110 (×2), 146; ζ = 1/4*: 50 (×2), 73, 110 (×2), 172; ζ = 3/8*: 67 (×2), 107 (×2), 109, 156; ζ = 1/2: 73 (×2), 105 (×2), 133, 136."]}, "run_times": {"this_calculation": ["The learned potential PET-MAD, relaxation, and finite-displacement phonons in a supercell (256 atoms, 12 displacements): 20 s on 4 vCPUs (AMD EPYC).", "phonopy, phonon spectrum and thermal properties from given force constants (2 atoms): 2 s on 4 vCPUs (AMD EPYC).", "phonopy, phonon dispersion from given force constants (2 atoms): 1 s on 4 vCPUs (AMD EPYC).", "Together these used 92 vCPU-seconds."]}}